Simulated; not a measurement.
{"formula": "Gd3Mg3TlIn2", "space_group": "P-62m", "property": "orbital make-up of the electronic states", "method": {"name": "r²SCAN, with Löwdin's projections of the states", "program": "our DFT code", "known_error": "In our tests on 61 crystals, our DFT code and VASP agreed within 0.05 eV on a centre and 1 point on a share nine times in ten, but another choice of orbitals often changes a share by 10 to 60% of itself, and typically moves a centre by 0.1 eV, or by 0.3 for an early metal's d and 0.7 for a metal's p."}, "notes": ["Our DFT code projects the states on free atoms' orbitals, made orthogonal by Löwdin's method, and our own script averages over energy, so counts and shares are approximate.", "A shell's centre is the mean energy of the middle 80% of its filled states, over all its element's atoms, and its marks are the means around their 10% and 90% points. Its count includes its share of the bonds, so a formally empty shell has one too.", "r²SCAN puts Gd's filled 4f states about 3 eV too high, and its empty ones too low.", "Energies are from the Fermi level, and states are counted down to −12 eV, or −17 for Gd 5d, Tl 6s, Tl 6p, In 5s and In 5p. A shell may have gaps between its marks, so its centre is a mean and needn't be a level. Weight in a distant band can pull a mark far out, and the centre too.", "Densities of states are of both spins, and are converged to about 5%, except beside narrow peaks and in dips. Those at the Fermi level are averaged over about 0.1 eV, so beside a steep edge they take in its tail.", "The rest of the states lies in shells that aren't named, such as most elements' outer s, or in no orbital, as between the atoms. Most metals' empty p shells aren't projected on, so their neighbours' counts and shares take in part of that weight.", "The d shell of Gd is wide enough to take in part of the neighbours' states, so its weight in the filled states and at the Fermi level can be too high.", "These states are calculated without spin–orbit coupling, which would split Gd 4f, In 5p and Tl 6p.", "The remaining notes are on the crystal's structure and ground state.", "r²SCAN can choose the wrong magnetic order in a metal."], "caution": "The crystal's structure or ground state is in some doubt; see the notes after the results.", "values": {"filled_shells": {"Gd 5d": {"electrons_per_atom": 2.2, "centre_eV": -1.79, "lower_mark_eV": -5.4, "upper_mark_eV": -0.5}, "Gd 4f": {"electrons_per_atom": 7.0, "centre_eV": -5.91, "lower_mark_eV": -6.0, "upper_mark_eV": -5.8}, "Tl 6s": {"electrons_per_atom": 1.5, "centre_eV": -7.45, "lower_mark_eV": -8.3, "upper_mark_eV": -4.1}, "Tl 6p": {"electrons_per_atom": 3.3, "centre_eV": -2.16, "lower_mark_eV": -4.3, "upper_mark_eV": -0.8}, "In 5s": {"electrons_per_atom": 1.3, "centre_eV": -5.8, "lower_mark_eV": -6.7, "upper_mark_eV": -3.2}, "In 5p": {"electrons_per_atom": 2.9, "centre_eV": -1.7, "lower_mark_eV": -3.7, "upper_mark_eV": -0.6}}, "states_at_the_fermi_level_per_eV_per_atom": 0.12, "mean_states_per_eV_per_atom_in_ranges_from_the_fermi_level": {"−1.5 to 0 eV": 0.66, "−0.3 to 0 eV": 0.16, "0 to 0.3 eV": 0.28, "0 to 1.5 eV": 2.07}, "shares_at_the_fermi_level_percent": {"Gd 5d": 59, "In 5p": 20, "Tl 6p": 8, "Gd 4f": 3, "the rest": 10}, "states_at_the_fermi_level_per_eV_per_atom_of_its_element": {"Gd 5d": 0.21, "Gd 4f": 0.013, "Tl 6s": 0.003, "Tl 6p": 0.089, "In 5s": 0.002, "In 5p": 0.11}}, "structure": {"cell": {"a": 7.591, "c": 4.677}, "sites": [["Gd", "3f", 0.4292, 0, 0], ["Mg", "3g", 0.7574, 0, 0.5], ["Tl", "1a", 0, 0, 0], ["In", "2d", "1/3", "2/3", 0.5]], "relaxed_in": "r²SCAN", "starting_structure": "a calculated one from the Open Quantum Materials Database"}, "ground_state": {"method": "r²SCAN", "program": "our DFT code", "energy_above_hull_meV_per_atom": 1, "magnetic_order": "antiferromagnetic", "kind_of_order_is_decided_in_this_method": false}, "notes_on_the_results": {"notes": ["Within 1.5 eV of the Fermi level the density of states, per eV and atom and averaged over about 0.1 eV, is highest (8.14) at +1.20 eV. It stays above half of that from +1.07 to +1.38 eV. Within 1.5 eV of the Fermi level it is lowest (0.12) at −0.05 eV.", "The remaining notes are on the crystal's structure and ground state.", "The magnetic order is undecided, since the lowest states are too close to rank with confidence."]}, "run_times": {"this_property": ["Our DFT code, r²SCAN single point with density of states (18 atoms, 120 k-points, 630-point k-mesh for the density of states, spin-polarised): 5.2 min on 16 vCPUs (Intel Xeon)."]}}